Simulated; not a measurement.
{"material": "amorphous SiO₂/largely crystalline HfO₂ with an oxide layer of 50% Ge and 50% Y", "family": "dipole layers between amorphous silica and largely crystalline hafnia", "design": {"dopant": "Y", "codopant": "Ge", "share": 50}, "added_cations_1e14_per_cm2": {"Ge": 3.63, "Y": 3.63}, "method": "Learned potentials made this structure. NEP89 quenched the two films, and PET-MAD relaxed them, and then, with every mass set to 25 u, melted the middle of the stack at 5000 K, held it at 3200 K for 4.5 ps, cooled it to 1400 K in 9 ps and then to 100 K, and relaxed it. r²SCAN at 500 eV (PAW, Γ point, dipole correction) then relaxed it for up to 12 steps, towards 0.12 eV/Å. Atoms tagged 0 stayed where the potentials put them, and those tagged 2 moved as one body. The undoped stacks' and crystalline oxides' values were calculated beforehand in the DFT code, with the same PAW files. A threshold shift is the vacuum step of a blank, which is the same stack with a layer of HfO₂, less this stack's.", "check_against_measurements": "This method missed its check: for six elements, differences between mean shifts were 0.32 V off, where 0.25 was allowed and predicting no change gives 0.44. That supports a large change's direction, and not its size. The other quantities are unchecked. No measured shift was compared for Ge. Measured with Y alone, in other stacks: −0.14 V for 0.1 nm of its oxide, and −0.22 V for 0.7 nm (Zheng et al., IEEE Transactions on Electron Devices, 2022).", "limits": "There is no silicon channel, gate metal or fixed charge, and the layer was put at the interface by hand. The potentials have no explicit long-range electrostatics. PET-MAD's energies favour large dipoles more than r²SCAN's do, so it probably exaggerates differences between layers. The slab's free faces can set its gap. The melt's height is fixed by an assumed volume for each oxide, which the added thickness mostly repeats.", "note": "This is one small glass. Its step scatters from glass to glass by 0.6 to 1.2 V, depending on the layer, so only the mean of many is a prediction. A state's shares are as the DFT code divides it among the atoms, and another division would give other shares.", "zero_of_the_shifts": "The blank only adds HfO₂ to HfO₂, which should shift nothing, yet its vacuum step lies 0.26 ± 0.05 V from that of the stack with no layer, for an unknown cause. So the zero of these shifts is unsure by about that much, and those from the blank were mostly more negative than the measured ones. This layer's mean shift is negative from the blank and positive from the stack with no layer, so the calculation doesn't show which way it moves a threshold.", "threshold_shift_of_all_cells_V": {"mean": -0.162, "standard_error": 0.073, "cells": 127, "mean_from_the_stack_with_no_layer": 0.098}, "r2SCAN": {"vacuum_step_hafnia_less_silica_eV": -2.42, "slab_gap_eV": 3.343, "highest_filled_state_shares": {"O": 0.93, "Si": 0.07, "Hf": 0.0, "Y": 0.0, "Ge": 0.0}, "lowest_empty_state_shares": {"O": 0.5, "Si": 0.01, "Hf": 0.43, "Y": 0.02, "Ge": 0.05}, "threshold_shift_V": 1.646, "largest_force_left_eV_per_angstrom": 0.117, "dopants": {"Ge": {"effective_coordination_number": 3.95, "oxygen_bond_angstrom": 1.755, "share_of_its_oxygens_on_Si": 0.2, "share_of_its_oxygens_on_Hf": 0.73}, "Y": {"effective_coordination_number": 4.3, "oxygen_bond_angstrom": 2.214, "share_of_its_oxygens_on_Si": 0.62, "share_of_its_oxygens_on_Hf": 0.44}}, "Si_O_Si_bridges": 40, "oxygens_on_one_Si": 15, "O_O_bonds": 0}, "structure_from_the_learned_potentials": {"cell_angstrom": [10.5, 10.5, 29.0], "elements": "O O O O O O Si O O O O Si O Si O O O O O O Si Si O O O Si O O Si Si O O Si O O O Si Si O O O Si O Si O Si O O O O O Si Si Si O O Si Si O Si O Si O Si O O O Si O O O Si O O O Hf O O O Hf Hf Hf O O O Hf Hf O O O O O O O O O O O Hf O O Hf O Hf O Hf O O Hf Hf O O Hf O O Hf Hf Hf O O O O O Hf Hf Hf O O O O O O Hf O O O Hf Hf O O Hf Hf O O O Y O O O O Y O O Y Y O O O O Ge O Ge Ge Ge O O", "tags": "1000110101101101010001000110101111010011010010111001100011011011001000101211222212112122121222211111122121122121211221122221211112122112111222121111111111111111111111", "positions_angstrom": [[1.83, 9.148, 17.926], [0.661, 9.747, 8.072], [6.392, 0.08, 5.807], [7.056, 6.276, 7.696], [8.068, 10.309, 13.583], [6.484, 4.645, 9.6], [3.548, 4.322, 8.318], [2.039, 0.219, 12.969], [1.014, 5.761, 5.449], [1.755, 9.492, 10.571], [2.158, 3.276, 12.381], [2.032, 4.522, 5.748], [5.38, 6.519, 11.339], [5.156, 8.728, 8.472], [0.21, 8.219, 5.954], [8.504, 1.962, 9.326], [8.786, 9.761, 6.796], [3.891, 5.241, 9.628], [6.623, 9.384, 8.221], [3.448, 2.837, 8.966], [7.683, 5.137, 8.627], [5.062, 8.107, 11.513], [4.848, 4.446, 7.349], [6.923, 8.059, 5.871], [3.56, 4.6, 5.096], [10.339, 5.922, 9.401], [3.796, 5.167, 13.382], [0.083, 6.417, 7.86], [1.504, 10.444, 9.281], [8.781, 2.547, 7.821], [8.027, 7.462, 15.145], [5.233, 3.839, 11.6], [2.286, 9.376, 12.08], [3.652, 8.528, 12.231], [0.452, 0.403, 5.693], [7.574, 6.507, 20.302], [10.4, 6.648, 6.25], [6.131, 1.59, 6.374], [0.48, 4.531, 9.847], [9.45, 7.264, 12.826], [1.228, 3.154, 5.299], [2.256, 4.712, 13.099], [7.602, 1.926, 6.933], [0.953, 1.858, 6.26], [0.284, 7.104, 10.472], [5.069, 4.354, 5.742], [8.728, 5.843, 9.632], [4.28, 8.073, 7.425], [6.904, 0.726, 11.356], [2.431, 1.623, 6.869], [10.278, 2.245, 7.314], [6.69, 10.339, 12.756], [8.277, 1.46, 10.873], [3.51, 1.493, 8.061], [5.62, 2.829, 5.422], [5.017, 1.381, 7.527], [9.044, 6.601, 14.276], [1.135, 5.51, 15.595], [8.871, 6.285, 5.764], [5.242, 5.091, 10.542], [1.004, 1.392, 9.657], [7.275, 6.494, 6.105], [8.621, 5.108, 13.848], [0.385, 7.116, 12.066], [2.263, 4.556, 7.36], [8.531, 4.134, 7.689], [4.951, 8.737, 10.037], [10.399, 9.663, 6.626], [6.222, 5.468, 5.35], [3.064, 0.186, 8.87], [1.064, 8.462, 12.719], [7.186, 9.444, 6.686], [5.567, 10.369, 18.619], [3.982, 10.171, 23.892], [4.584, 5.717, 17.433], [0.172, 5.342, 18.662], [9.218, 2.525, 21.89], [7.478, 7.731, 23.846], [7.484, 10.174, 23.895], [5.729, 3.772, 23.474], [5.734, 1.9, 19.26], [7.48, 1.114, 22.369], [10.438, 6.461, 15.118], [7.519, 1.633, 20.123], [3.979, 2.478, 23.842], [9.085, 8.12, 19.784], [3.984, 6.359, 22.369], [9.231, 10.495, 22.081], [3.822, 0.621, 16.01], [3.978, 4.922, 23.9], [9.489, 1.553, 17.991], [2.224, 2.518, 21.889], [0.484, 4.918, 23.904], [9.226, 7.772, 21.889], [5.733, 10.496, 22.077], [8.63, 2.827, 15.645], [10.336, 2.145, 13.497], [4.161, 8.427, 16.891], [2.17, 2.405, 19.764], [9.14, 6.665, 18.215], [0.43, 6.615, 20.247], [5.733, 9.024, 23.467], [5.727, 2.522, 21.886], [0.342, 10.439, 18.374], [7.479, 4.923, 23.904], [9.285, 2.555, 19.761], [0.774, 4.696, 16.915], [0.474, 2.476, 23.845], [9.228, 3.773, 23.479], [5.74, 8.564, 19.817], [5.732, 5.243, 22.085], [0.383, 1.229, 20.168], [7.481, 6.362, 22.374], [4.157, 6.509, 20.156], [5.598, 2.313, 17.369], [2.235, 9.02, 23.467], [0.485, 6.356, 22.372], [3.608, 10.197, 17.772], [2.446, 6.473, 15.611], [2.24, 7.768, 21.882], [7.473, 2.48, 23.847], [3.988, 7.729, 23.84], [9.232, 5.246, 22.092], [2.049, 8.023, 19.764], [3.981, 1.11, 22.367], [8.504, 3.216, 13.699], [7.517, 9.225, 20.253], [3.728, 9.108, 19.756], [5.614, 0.478, 13.76], [0.489, 7.727, 23.839], [3.972, 1.484, 20.18], [2.232, 5.24, 22.082], [9.232, 9.025, 23.472], [0.364, 9.163, 19.991], [2.118, 6.582, 18.313], [0.482, 10.167, 23.898], [7.336, 5.678, 18.604], [5.473, 1.573, 15.452], [6.507, 7.557, 18.2], [2.229, 10.492, 22.078], [0.48, 1.108, 22.372], [2.23, 3.772, 23.475], [2.091, 1.168, 18.172], [5.734, 7.771, 21.882], [6.251, 8.824, 12.321], [7.517, 8.832, 16.676], [9.179, 9.306, 18.016], [0.542, 3.738, 19.794], [5.925, 4.286, 19.272], [9.563, 0.584, 11.303], [10.099, 10.35, 13.256], [1.537, 4.314, 14.549], [4.014, 2.677, 14.37], [1.951, 1.915, 14.339], [0.403, 2.767, 11.047], [3.134, 3.953, 19.095], [10.354, 0.371, 15.758], [6.41, 3.246, 14.102], [8.47, 2.878, 11.691], [4.362, 5.121, 19.084], [1.328, 5.872, 12.505], [8.938, 1.281, 16.303], [3.341, 6.918, 17.013], [4.912, 3.768, 13.302], [8.766, 4.236, 18.77], [7.346, 0.482, 16.196]]}, "structure_after_r2SCAN": {"cell_angstrom": [10.5, 10.5, 29.0], "elements": "O O O O O O Si O O O O Si O Si O O O O O O Si Si O O O Si O O Si Si O O Si O O O Si Si O O O Si O Si O Si O O O O O Si Si Si O O Si Si O Si O Si O Si O O O Si O O O Si O O O Hf O O O Hf Hf Hf O O O Hf Hf O O O O O O O O O O O Hf O O Hf O Hf O Hf O O Hf Hf O O Hf O O Hf Hf Hf O O O O O Hf Hf Hf O O O O O O Hf O O O Hf Hf O O Hf Hf O O O Y O O O O Y O O Y Y O O O O Ge O Ge Ge Ge O O", "tags": "1000110101101101010001000110101111010011010010111001100011011011001000101211222212112122121222211111122121122121211221122221211112122112111222121111111111111111111111", "positions_angstrom": [[1.622, 9.117, 17.818], [0.661, 9.747, 8.072], [6.392, 0.08, 5.807], [7.056, 6.276, 7.696], [8.009, 10.195, 13.59], [6.482, 4.63, 9.596], [3.548, 4.322, 8.318], [1.996, 0.174, 12.974], [1.014, 5.761, 5.449], [1.746, 9.474, 10.562], [2.06, 3.251, 12.329], [2.032, 4.522, 5.748], [5.357, 6.457, 11.368], [5.163, 8.705, 8.463], [0.21, 8.219, 5.954], [8.515, 1.942, 9.321], [8.786, 9.761, 6.796], [3.877, 5.254, 9.616], [6.623, 9.384, 8.221], [3.448, 2.837, 8.966], [7.683, 5.137, 8.627], [5.022, 8.042, 11.506], [4.848, 4.446, 7.349], [6.923, 8.059, 5.871], [3.56, 4.6, 5.096], [10.324, 5.923, 9.387], [3.704, 5.137, 13.327], [0.083, 6.417, 7.86], [1.509, 10.432, 9.274], [8.781, 2.547, 7.821], [7.842, 7.327, 15.018], [5.163, 3.787, 11.55], [2.254, 9.343, 12.072], [3.609, 8.476, 12.211], [0.452, 0.403, 5.693], [7.329, 6.454, 20.176], [10.4, 6.648, 6.25], [6.131, 1.59, 6.374], [0.449, 4.531, 9.848], [9.379, 7.282, 12.757], [1.228, 3.154, 5.299], [2.166, 4.687, 13.039], [7.602, 1.926, 6.933], [0.953, 1.858, 6.26], [0.263, 7.132, 10.428], [5.069, 4.354, 5.742], [8.715, 5.848, 9.636], [4.277, 8.082, 7.41], [6.87, 0.612, 11.32], [2.431, 1.623, 6.869], [10.278, 2.245, 7.314], [6.644, 10.264, 12.738], [8.22, 1.385, 10.838], [3.51, 1.493, 8.061], [5.62, 2.829, 5.422], [5.017, 1.381, 7.527], [8.942, 6.56, 14.165], [0.999, 5.49, 15.508], [8.871, 6.285, 5.764], [5.225, 5.062, 10.52], [0.99, 1.369, 9.664], [7.275, 6.494, 6.105], [8.606, 5.056, 13.706], [0.326, 7.113, 12.018], [2.263, 4.556, 7.36], [8.531, 4.134, 7.689], [4.957, 8.669, 10.031], [10.399, 9.663, 6.626], [6.222, 5.468, 5.35], [3.064, 0.186, 8.87], [1.022, 8.433, 12.697], [7.186, 9.444, 6.686], [5.333, 10.359, 18.567], [3.738, 10.129, 23.769], [4.422, 5.692, 17.348], [-0.073, 5.298, 18.548], [8.974, 2.483, 21.767], [7.234, 7.689, 23.723], [7.24, 10.132, 23.771], [5.485, 3.73, 23.351], [5.513, 1.889, 19.187], [7.236, 1.072, 22.246], [10.311, 6.46, 15.048], [7.287, 1.598, 20.033], [3.735, 2.436, 23.718], [8.836, 8.078, 19.648], [3.74, 6.317, 22.245], [8.987, 10.453, 21.957], [3.685, 0.615, 15.943], [3.734, 4.88, 23.777], [9.248, 1.502, 17.914], [1.98, 2.476, 21.766], [0.24, 4.876, 23.781], [8.982, 7.73, 21.766], [5.489, 10.454, 21.954], [8.459, 2.749, 15.581], [10.245, 2.079, 13.481], [3.98, 8.416, 16.839], [1.929, 2.364, 19.635], [8.905, 6.614, 18.083], [0.193, 6.571, 20.121], [5.489, 8.982, 23.343], [5.483, 2.48, 21.763], [0.113, 10.385, 18.228], [7.235, 4.881, 23.781], [9.053, 2.518, 19.648], [0.594, 4.676, 16.817], [0.23, 2.434, 23.722], [8.984, 3.731, 23.356], [5.522, 8.548, 19.695], [5.488, 5.201, 21.961], [0.154, 1.186, 20.053], [7.237, 6.32, 22.251], [3.927, 6.46, 20.049], [5.46, 2.31, 17.299], [1.99, 8.978, 23.344], [0.241, 6.314, 22.249], [3.396, 10.186, 17.691], [2.312, 6.449, 15.512], [1.996, 7.726, 21.759], [7.229, 2.438, 23.724], [3.744, 7.687, 23.717], [8.988, 5.204, 21.969], [1.811, 7.994, 19.642], [3.736, 1.068, 22.244], [8.42, 3.172, 13.642], [7.292, 9.182, 20.174], [3.49, 9.068, 19.67], [5.566, 0.458, 13.707], [0.245, 7.685, 23.716], [3.719, 1.443, 20.064], [1.988, 5.198, 21.959], [8.988, 8.983, 23.349], [0.117, 9.119, 19.862], [1.934, 6.554, 18.202], [0.238, 10.125, 23.774], [7.099, 5.635, 18.471], [5.349, 1.556, 15.391], [6.332, 7.555, 18.088], [1.985, 10.45, 21.955], [0.236, 1.066, 22.248], [1.986, 3.73, 23.351], [1.854, 1.144, 18.035], [5.489, 7.729, 21.759], [6.194, 8.746, 12.347], [7.332, 8.743, 16.499], [8.937, 9.249, 17.898], [0.309, 3.692, 19.668], [5.702, 4.248, 19.204], [9.51, 0.526, 11.288], [10.042, 10.291, 13.226], [1.424, 4.292, 14.479], [3.918, 2.654, 14.288], [1.866, 1.899, 14.281], [0.319, 2.744, 10.996], [2.913, 3.906, 18.972], [10.163, 0.261, 15.778], [6.32, 3.257, 14.072], [8.354, 2.795, 11.674], [4.142, 5.073, 18.986], [1.23, 5.849, 12.464], [8.731, 1.196, 16.229], [3.177, 6.897, 16.928], [4.831, 3.75, 13.245], [8.53, 4.2, 18.672], [7.142, 0.417, 16.135]]}, "run_times": ["melt and quench of 2 cells with the learned potential PET-MAD, 64 runs (166 atoms): 2,985 to 5,822 s each on 4 vCPUs (AMD EPYC, Intel Xeon).", "r²SCAN relaxation, 128 runs (166 atoms): 103 to 894 s each on 16 vCPUs (AMD EPYC, Intel Xeon).", "HSE06 single point, 4 runs (166 atoms): 470 to 863 s each on 16 vCPUs (AMD EPYC, Intel Xeon)."]}